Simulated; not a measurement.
{"subject": "Segregation of Sn in place of Al to the Σ5 (310)[001] symmetric tilt boundary of RhAl (CsCl type)", "series": ["Guests in place of Al at the Σ5 (310)[001] symmetric tilt boundary of RhAl (CsCl type), in which the guest changes", "Sn in place of Al at the grain boundaries of RhAl (CsCl type), in which the boundary changes"], "method": "Plane-wave PAW r²SCAN, at a cutoff of 450 eV, with no spin–orbit coupling, zero-point energy or entropy. The periodic cell has 156 sites and one guest for every 0.84 nm² of the boundary, 8.9 Å from its images. Its size is fixed, and its second boundary, whose atoms are held, is 12.7 Å away. The learned potential PET-MAD proposed forms at the boundary from 33 starts. r²SCAN relaxed 4 of those forms, mostly the likeliest to be lowest. The perfect crystal, in a cell of 128 sites, was searched likewise. Throughout, the perfect crystal included, the guest replaces one Al atom. It may prefer another sort of site, which isn't compared here. A guest beside a vacancy wasn't tried, and a large one may lie lower there. Relaxations ran to 0.015 eV/Å, looser than the program's default, on 5 k-points with a Gaussian smearing of 0.25 eV. Each energy is a single point on 27 k-points, at a smearing of 0.15 eV, with a search for lower electronic states, extrapolated to no smearing. In those the program solves a few k-points and interpolates to the rest, which isn't its default, and the search's trials take a coarser mesh. The other cells' meshes are about as dense. The other methods are such single points on r²SCAN's lowest structures, scaled to their own volume of RhAl: PBEsol (360 eV, lengths × 0.9977) and RPBE (360 eV, lengths × 1.0142). Neighbours are an element's atoms up to 1.25 times as far as its nearest. A Bader charge is left out where the program warned that the basins are ill-defined. A segregation energy is a form's energy less that of the guest's lowest form in the perfect crystal, so a negative one means that the boundary binds it. Whether the guest would dissolve or precipitate isn't tested.", "known_errors": "In our tests on 6 cases in conducting compounds, twice the area moved the lowest segregation energy by 0.03 eV on average (3% of the mean size, and at most 0.05 eV), and the change in the work of separation by 0.02 eV on average (2% of the mean size, and at most 0.03 eV). Harder searches on other potentials found a form over 0.05 eV lower, in the bulk or at the boundary, in 1 of 20 random cases, and on the faces in 1 of 20. The wider cells were of NiAl, RuAl and TiN, the searches were in those, ZrN and TaN, and neither had a silicide or an antisite.", "lab_check": "Too few measurements could be compared to pass or fail our segregation energies in conducting compounds. Against the only one, a loosely measured free energy in NiAl, r²SCAN bound the guest too strongly, by 438% of the measured size.", "clean_boundary": {"method": "r²SCAN", "crystal": "CsCl type", "sigma": 5, "disorientation_deg": 36.87, "energy_J_m2": 1.503, "excess_volume_A": 0.47, "work_of_separation_J_m2": 3.5, "roomiest_hole_radius_A": 2.24, "roomiest_hole_radius_in_the_bulk_A": 1.67, "repeat_in_coincidence_cells": 1, "found_by": "A search of 1,000 trials on interatomic potentials, ranked by the learned PET-MAD, varied the grains' slide, the boundary's number of atoms and its repeat, at the crystal's composition. r²SCAN relaxed the lowest candidates, and this is the lowest of those that ended soundly, or the simplest that ties with it."}, "in_the_perfect_crystal": [{"form": "in place of Al", "r²SCAN": {"site_without_the_guest": {"neighbours": "8 Rh at a mean 2.58 Å and 6 Al at a mean 2.98 Å", "Voronoi_volume_A3": 13.2}, "guest_to_neighbours_A": {"Rh": [2.63, 2.63, 2.63, 2.63, 2.63, 2.63, 2.63, 2.63], "Al": [3.02, 3.02, 3.02, 3.02, 3.02, 3.02]}, "guest_Voronoi_volume_A3": 13.9, "largest_move_of_the_host_A": 0.05, "guest_Bader_charge_e": 0.73}}], "at_the_boundary": [{"form": "in place of Al, on the plane (the roomiest site)", "such_places_per_nm2": 3.56, "r²SCAN": {"site_without_the_guest": {"neighbours": "8 Rh at a mean 2.71 Å and 6 Al at a mean 3.10 Å", "Voronoi_volume_A3": 15.7}, "guest_to_neighbours_A": {"Rh": [2.75, 2.76, 2.76, 2.76, 2.76, 2.76, 2.76, 2.76], "Al": [3.03, 3.03, 3.12, 3.12, 3.26, 3.26]}, "guest_Voronoi_volume_A3": 16.5, "largest_move_of_the_host_A": 0.06, "segregation_energy_eV": -1.6}}, {"form": "in place of Al, 1.9 Å from the plane", "such_places_per_nm2": 7.13, "r²SCAN": {"site_without_the_guest": {"neighbours": "8 Rh at a mean 2.64 Å and 5 Al at a mean 3.01 Å", "Voronoi_volume_A3": 14.4}, "guest_to_neighbours_A": {"Rh": [2.57, 2.57, 2.71, 2.71, 2.72, 2.72, 2.84, 2.84], "Al": [2.93, 3.02, 3.02, 3.12, 3.32]}, "guest_Voronoi_volume_A3": 15.6, "largest_move_of_the_host_A": 0.13, "segregation_energy_eV": -1.1}}, {"form": "in place of Al, 1.3 Å from the plane", "such_places_per_nm2": 7.13, "r²SCAN": {"site_without_the_guest": {"neighbours": "6 Rh at a mean 2.55 Å and 6 Al at a mean 2.90 Å", "Voronoi_volume_A3": 14.2}, "guest_to_neighbours_A": {"Al": [2.59, 2.97, 3.02, 3.02, 3.02, 3.14], "Rh": [2.62, 2.62, 2.64, 2.64, 2.72, 2.72]}, "guest_Voronoi_volume_A3": 15.7, "largest_move_of_the_host_A": 0.18, "guest_Bader_charge_e": 0.22, "segregation_energy_eV": -0.77}}, {"form": "in place of Al, 3.1 Å from the plane (the tightest site)", "such_places_per_nm2": 7.13, "r²SCAN": {"site_without_the_guest": {"neighbours": "8 Rh at a mean 2.57 Å and 6 Al at a mean 3.02 Å", "Voronoi_volume_A3": 13.2}, "guest_to_neighbours_A": {"Rh": [2.54, 2.54, 2.63, 2.64, 2.65, 2.65, 2.66, 2.66], "Al": [2.99, 3.02, 3.02, 3.04, 3.07, 3.25]}, "guest_Voronoi_volume_A3": 14.0, "largest_move_of_the_host_A": 0.08, "guest_Bader_charge_e": 0.78, "segregation_energy_eV": -0.43}}], "lowest_form": {"segregation_energy_eV": {"r²SCAN": -1.6, "PBEsol": -1.49, "RPBE": -1.45}, "agreement": "The methods agree on the sign. In r²SCAN, PBEsol and RPBE the boundary binds the guest. They span 0.15 eV, or 9% of the largest."}, "cohesion": {"method": "The cell is parted at a weak cut, though not the weakest, by 13 Å of vacuum, with a dipole correction, and relaxed. The change in the work of separation is the guest's energy on the faces less that in its lowest form at the boundary (Rice and Wang's measure), so a positive one strengthens it and a negative one embrittles it. This is ideal brittle parting, with no plasticity, and it matters only as far as the guest gathers there. r²SCAN relaxed 4 of the potential's forms on the faces.", "lab_check": "Too few measurements could be compared to pass or fail our changes to cohesion in conducting compounds. r²SCAN had the right sign for 0 of 2 guests that mechanical tests find to strengthen NiAl's boundaries, or for 2 of 2 with the guest left where the cut finds it. No other compound was checked.", "with_the_guest_in_its_lowest_form_on_or_just_under_either_face": {"form": "in place of Al, 0.3 Å beyond the outermost plane of a face that ends in Al", "r²SCAN": {"site_without_the_guest": {"neighbours": "4 Rh at a mean 2.49 Å and 3 Al at a mean 2.90 Å"}, "guest_off_that_site_A": 0.35, "guest_to_neighbours_A": {"Rh": [2.7, 2.7, 2.71, 2.71], "Al": [3.03, 3.03, 3.07]}, "largest_move_of_the_host_A": 0.04, "guest_Bader_charge_e": 0.27, "change_in_work_function_eV": 0.0, "segregation_energy_eV": -2.38}, "change_in_work_of_separation_eV_per_guest": {"r²SCAN": -0.78, "PBEsol": -0.73, "RPBE": -0.82}, "at_this_coverage": {"r²SCAN": {"J_m2": -0.15, "percent_of_the_clean_work": -4.2}}, "agreement": "The methods agree on the sign. In r²SCAN, PBEsol and RPBE it lowers the work of this parting, which may not be the easiest. They span 0.09 eV, or 11% of the largest."}, "with_the_guest_left_where_that_cut_finds_it": {"form": "in place of Al, 1.2 Å beneath the outermost plane of a face that ends in Rh, though open to the vacuum", "r²SCAN": {"site_without_the_guest": {"neighbours": "6 Rh at a mean 2.54 Å and 5 Al at a mean 3.00 Å"}, "guest_off_that_site_A": 0.54, "guest_to_neighbours_A": {"Rh": [2.58, 2.58, 2.76, 2.76, 2.99, 2.99], "Al": [2.88, 3.06, 3.06, 3.28, 3.45]}, "largest_move_of_the_host_A": 0.16, "guest_Bader_charge_e": 0.45, "change_in_work_function_eV": 0.13, "segregation_energy_eV": -1.61}, "change_in_work_of_separation_eV_per_guest": {"r²SCAN": -0.02, "PBEsol": -0.06, "RPBE": -0.09}, "at_this_coverage": {"r²SCAN": {"J_m2": 0.0, "percent_of_the_clean_work": -0.1}}, "agreement": "In PBEsol and RPBE it lowers the work of this parting, which isn't the easiest. In r²SCAN the value is within 0.05 eV of zero. They span 0.07 eV, or 78% of the largest."}}, "structure": {"about": "The lowest form at the boundary, relaxed in r²SCAN, in Å, from the guest outwards. The boundary is normal to z.", "cell": [[8.936, 0.0, 0.0], [0.0, 9.419, 0.0], [0.0, 0.0, 25.427]], "atoms": "Sn 0.00 0.00 0.00; Rh -1.49 0.91 2.13; Rh 1.49 0.91 -2.13; Rh -1.50 0.91 -2.13; Rh 1.50 0.91 2.13; Rh -1.50 -1.90 1.32; Rh 1.50 -1.90 -1.32; Rh 1.51 -1.90 1.32; Rh -1.51 -1.90 -1.32; Al -3.03 -0.09 0.00; Al 3.03 -0.09 0.00; Al 0.00 2.82 -1.32; Al 0.00 2.82 1.32; Al 0.00 -1.02 3.09; Al 0.00 -1.02 -3.09; Al 0.00 -3.80 -1.95; Al 0.00 -3.80 1.95; Al 2.98 2.79 -1.31; Al -2.98 2.79 1.31; Al -2.98 2.79 -1.31; Al 2.98 2.79 1.31; Al 0.00 1.81 4.00; Al 0.00 1.81 -4.00; Al -2.98 -1.01 3.07; Al 2.98 -1.01 -3.08; Al 2.99 -1.01 3.07; Al -2.99 -1.01 -3.08; Rh -1.49 4.49 0.00; Rh 1.49 4.49 0.00; Rh -4.46 0.90 2.08; Rh 4.47 0.90 -2.08; Rh -4.47 -1.89 1.31; Rh 4.47 -1.89 -1.31; Rh -1.49 3.76 3.08; Rh 1.49 3.76 -3.08; Rh 1.49 3.76 3.08; Rh -1.49 3.76 -3.08; Rh -1.49 -0.07 4.97; Rh 1.49 -0.07 4.97; Rh 1.49 -0.07 -4.97; Rh -1.49 -0.07 -4.97; Rh -1.49 -2.91 4.04; Rh 1.49 -2.91 4.04; Rh 1.49 -2.91 -4.04; Rh -1.49 -2.91 -4.04; Al 2.98 -3.81 -1.94; Al -2.98 -3.81 1.95; Al -2.98 -3.81 -1.94; Al 2.98 -3.81 1.95; Al -2.98 1.81 3.99; Al 2.98 1.81 -3.99; Al -2.99 1.81 -3.99; Al 2.99 1.81 3.99; Al 0.00 -1.98 5.89; Al 0.00 -1.98 -5.89; Rh 4.47 4.50 0.00; Rh -4.47 3.75 3.07; Rh 4.47 3.75 -3.07; Rh -1.49 2.75 5.87; Rh 1.49 2.75 5.87; Rh 1.49 2.75 -5.87; Rh -1.49 2.75 -5.87; Rh -4.47 -0.07 4.97; Rh 4.47 -0.07 -4.97; Rh -4.47 -2.91 4.03; Rh 4.47 -2.91 -4.04; Al 0.00 4.66 4.96; Al 0.00 4.66 -4.96; Al -2.98 -1.98 5.89; Al 2.98 -1.98 5.89; Al 2.98 -1.98 -5.89; Al -2.98 -1.98 -5.89; Al 0.00 0.86 6.85; Al 0.00 0.86 -6.85; Al -2.98 4.66 4.96; Al 2.98 4.66 -4.96; Al 2.98 4.66 4.96; Al -2.98 4.66 -4.96; Al -2.98 0.86 6.85; Al 2.98 0.86 6.85; Al 2.98 0.86 -6.85; Al -2.98 0.86 -6.85; Rh -4.47 2.75 5.87; Rh 4.47 2.75 -5.87; Rh -1.49 -1.04 7.76; Rh 1.49 -1.04 7.76; Rh 1.49 -1.04 -7.77; Rh -1.49 -1.04 -7.77; Rh -1.49 -3.86 6.86; Rh 1.49 -3.86 6.86; Rh 1.49 -3.86 -6.87; Rh -1.49 -3.86 -6.87; Al 0.00 3.65 7.77; Al 0.00 3.65 -7.77; Rh -1.49 1.80 8.70; Rh 1.49 1.80 8.70; Rh 1.49 1.80 -8.70; Rh -1.49 1.80 -8.70; Rh -4.47 -1.04 7.77; Rh 4.47 -1.04 -7.77; Rh -4.47 -3.86 6.87; Rh 4.47 -3.86 -6.87; Al -2.98 3.65 7.77; Al 2.98 3.65 7.77; Al 2.98 3.65 -7.78; Al -2.98 3.65 -7.78; Al 0.00 -2.91 8.75; Al 0.00 -2.91 -8.75; Al 0.00 -0.11 9.66; Al 0.00 -0.11 -9.66; Al -2.98 -2.91 8.75; Al 2.98 -2.91 8.75; Al 2.98 -2.91 -8.75; Al -2.98 -2.91 -8.75; Rh -4.47 1.80 8.70; Rh 4.47 1.80 -8.70; Al -2.98 -0.11 9.66; Al 2.98 -0.11 9.66; Al 2.98 -0.11 -9.66; Al -2.98 -0.11 -9.66; Rh -1.49 4.55 9.66; Rh 1.49 4.55 9.66; Rh 1.49 4.55 -9.66; Rh -1.49 4.55 -9.66; Rh -1.49 -2.01 10.64; Rh 1.49 -2.01 10.64; Rh -1.49 -2.01 -10.64; Rh 1.49 -2.01 -10.64; Al 0.00 2.68 10.78; Al 0.00 2.68 -10.78; Al -2.98 2.68 10.78; Al 2.98 2.68 10.78; Al -2.98 2.68 -10.78; Al 2.98 2.68 -10.78; Rh -1.49 0.77 11.42; Rh 1.49 0.77 11.42; Rh -1.49 0.77 -11.42; Rh 1.49 0.77 -11.42; Rh -4.47 4.55 9.66; Rh 4.47 4.55 -9.66; Rh 4.47 -2.01 10.64; Rh -4.47 -2.01 -10.64; Al 0.00 -3.90 11.41; Al 0.00 -3.90 -11.41; Rh -4.47 0.77 11.42; Rh -4.47 0.77 -11.42; Al -2.98 -3.90 11.41; Al 2.98 -3.90 11.41; Al -2.98 -3.90 -11.41; Al 2.98 -3.90 -11.41; Al 0.00 -1.05 12.71; Al -2.98 -1.05 12.71; Al 2.98 -1.05 12.71; Rh -1.49 3.80 12.71; Rh 1.49 3.80 12.71; Rh -4.47 3.80 12.71"}, "run_times": ["relaxations with the learned potential PET-MAD, which propose the guest's sites, 3 runs (128 to 156 atoms): 56 to 125 s each on 16 vCPUs (AMD EPYC, Intel Xeon).", "r²SCAN relaxation, 8 runs (128 to 156 atoms): 104 to 636 s each on 8 vCPUs (AMD EPYC, Intel Xeon).", "r²SCAN single point, with a search for lower electronic states, in the DFT code, 4 runs (128 to 156 atoms): 32 to 75 s each on one H100.", "r²SCAN single point, with a search for lower electronic states, in the DFT code, 6 runs (128 to 156 atoms): 461 to 1,532 s each on 16 vCPUs (AMD EPYC 9755, Intel Xeon).", "PBEsol stresses of the perfect crystal, for its lattice, in the DFT code (2 atoms): 10 s on 16 vCPUs (AMD EPYC).", "PBEsol single point, with a search for lower electronic states, in the DFT code (128 atoms): 78 s on 16 vCPUs (Intel Xeon).", "PBEsol single point, with a search for lower electronic states, in the DFT code, 4 runs (128 to 156 atoms): 21 to 43 s each on one H100.", "RPBE stresses of the perfect crystal, for its lattice, in the DFT code (2 atoms): 8 s on 16 vCPUs (AMD EPYC).", "RPBE single point, with a search for lower electronic states, in the DFT code (128 atoms): 96 s on 16 vCPUs (Intel Xeon).", "RPBE single point, with a search for lower electronic states, in the DFT code, 3 runs (128 to 156 atoms): 17 to 36 s each on one H200.", "PBEsol single point, with a search for lower electronic states, in the DFT code, 2 runs (156 atoms): 23 to 37 s each on one H200.", "RPBE single point, with a search for lower electronic states, in the DFT code, 3 runs (156 atoms): 23 to 37 s each on one H100.", "r²SCAN relaxation (156 atoms): 18 s on one H200.", "r²SCAN relaxation, 5 runs (156 atoms): 13 to 24 s each on one H100.", "r²SCAN single point, with a search for lower electronic states, in the DFT code (156 atoms): 58 s on one H200."]}